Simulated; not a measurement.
{"series": "Guests in TiB₂, on the Ti site", "what_changes": "the guest", "about": "These values are gathered from the members' own records, and the series may have further members that aren't given here. A pair of members is compared in the methods that have both. The methods disagree on it if two put it in opposite orders, each by more than any stated margin, and it's otherwise too close to tell if one is within that margin. Signs are counted likewise. A percentage is null where the mean size is within the margin. Agreement between methods doesn't show that they're right.", "quantities": [{"quantity": "the solution energy from the guest's element, with the replaced atom going to its own pure element, in eV", "methods_and_checks": ["Calculated in the DFT code at 0 K, at r²SCAN's structures, which began from a learned potential's search. The other methods are single points. These solution energies haven't been checked against measurements."], "members": [{"member": "Li", "note": "Its own record lists a doubt.", "r²SCAN": 3.07, "PBEsol": 3.38, "RPBE": 2.98, "optB86b-vdW": 3.13}, {"member": "Be", "note": "Its own record lists a doubt.", "r²SCAN": 4.4, "PBEsol": 4.43, "RPBE": 4.1, "optB86b-vdW": 4.28}, {"member": "Mg", "note": "Its own record lists a doubt.", "r²SCAN": 3.1, "PBEsol": 3.36, "RPBE": 3.08, "optB86b-vdW": 3.14}, {"member": "Al", "note": "Its own record lists a doubt.", "r²SCAN": 3.44, "PBEsol": 3.45, "RPBE": 3.26, "optB86b-vdW": 3.38}, {"member": "Si", "note": "Its own record lists a doubt.", "r²SCAN": 6.37, "PBEsol": 5.86, "RPBE": 5.88, "optB86b-vdW": 6.06}, {"member": "K", "note": "Its own record lists a doubt.", "r²SCAN": 9.57, "PBEsol": 9.53, "RPBE": 9.47, "optB86b-vdW": 9.13}, {"member": "Ca", "note": "Its own record lists a doubt.", "r²SCAN": 4.08, "PBEsol": 4.09, "RPBE": 4.07, "optB86b-vdW": 3.81}, {"member": "Sc", "note": "Its own record lists a doubt.", "r²SCAN": 0.58, "PBEsol": 0.65, "RPBE": 0.63, "optB86b-vdW": 0.53}, {"member": "V", "note": "Its own record lists a doubt.", "r²SCAN": 1.1, "PBEsol": 1.02, "RPBE": 0.97, "optB86b-vdW": 1.05}, {"member": "Cr", "note": "Its own record lists a doubt.", "r²SCAN": 2.81, "PBEsol": 2.58, "RPBE": 2.48, "optB86b-vdW": 2.59}, {"member": "Mn", "note": "Its own record lists a doubt.", "r²SCAN": 2.95, "PBEsol": 3.21, "RPBE": 2.89, "optB86b-vdW": 3.12}, {"member": "Fe", "note": "Its own record lists a doubt.", "r²SCAN": 3.74, "PBEsol": 3.78, "RPBE": 3.5, "optB86b-vdW": 3.7}, {"member": "Co", "note": "Its own record lists a doubt.", "r²SCAN": 4.38, "PBEsol": 4.44, "RPBE": 4.13, "optB86b-vdW": 4.34}, {"member": "Ni", "note": "Its own record lists a doubt.", "r²SCAN": 4.73, "PBEsol": 4.69, "RPBE": 4.37, "optB86b-vdW": 4.58}, {"member": "Cu", "note": "Its own record lists a doubt.", "r²SCAN": 5.15, "PBEsol": 5.2, "RPBE": 4.86, "optB86b-vdW": 5.07}, {"member": "Zn", "note": "Its own record lists a doubt.", "r²SCAN": 5.01, "PBEsol": 5.1, "RPBE": 4.82, "optB86b-vdW": 4.99}, {"member": "Ga", "note": "Its own record lists a doubt.", "r²SCAN": 5.62, "PBEsol": 5.51, "RPBE": 5.33, "optB86b-vdW": 5.51}, {"member": "Ge", "note": "Its own record lists a doubt.", "r²SCAN": 7.58, "PBEsol": 7.1, "RPBE": 6.9, "optB86b-vdW": 7.1}, {"member": "Y", "note": "Its own record lists a doubt.", "r²SCAN": 2.9, "PBEsol": 2.84, "RPBE": 2.7, "optB86b-vdW": 2.68}, {"member": "Zr", "note": "Its own record lists a doubt.", "r²SCAN": 0.75, "PBEsol": 0.71, "RPBE": 0.62, "optB86b-vdW": 0.68}, {"member": "Nb", "note": "Its own record lists a doubt.", "r²SCAN": 0.84, "PBEsol": 0.76, "RPBE": 0.7, "optB86b-vdW": 0.81}, {"member": "Mo", "note": "Its own record lists a doubt.", "r²SCAN": 2.02, "PBEsol": 1.81, "RPBE": 1.77, "optB86b-vdW": 1.88}, {"member": "Ru", "note": "Its own record lists a doubt.", "r²SCAN": 4.09, "PBEsol": 3.94, "RPBE": 3.75, "optB86b-vdW": 3.94}, {"member": "Rh", "note": "Its own record lists a doubt.", "r²SCAN": 4.67, "PBEsol": 4.54, "RPBE": 4.3, "optB86b-vdW": 4.51}, {"member": "Ag", "note": "Its own record lists a doubt.", "r²SCAN": 6.97, "PBEsol": 6.82, "RPBE": 6.59, "optB86b-vdW": 6.73}, {"member": "Cd", "note": "Its own record lists a doubt.", "r²SCAN": 6.9, "PBEsol": 6.89, "RPBE": 6.69, "optB86b-vdW": 6.78}, {"member": "In", "note": "Its own record lists a doubt.", "r²SCAN": 6.91, "PBEsol": 6.93, "RPBE": 6.79, "optB86b-vdW": 6.9}, {"member": "Sn", "note": "Its own record lists a doubt.", "r²SCAN": 7.83, "PBEsol": 7.67, "RPBE": 7.5, "optB86b-vdW": 7.7}, {"member": "Sb", "note": "Its own record lists a doubt.", "r²SCAN": 9.56, "PBEsol": 9.08, "RPBE": 8.85, "optB86b-vdW": 9.11}, {"member": "La", "note": "Its own record lists a doubt.", "r²SCAN": 7.57, "PBEsol": 7.36, "RPBE": 6.88, "optB86b-vdW": 7.11}, {"member": "Hf", "note": "Its own record lists a doubt.", "r²SCAN": 0.49, "PBEsol": 0.5, "RPBE": 0.5, "optB86b-vdW": 0.51}, {"member": "Ta", "note": "Its own record lists a doubt.", "r²SCAN": 0.82, "PBEsol": 0.75, "RPBE": 0.71, "optB86b-vdW": 0.81}, {"member": "W", "note": "Its own record lists a doubt.", "r²SCAN": 2.27, "PBEsol": 2.01, "RPBE": 2.01, "optB86b-vdW": 2.11}, {"member": "Re", "note": "Its own record lists a doubt.", "r²SCAN": 3.31, "PBEsol": 3.08, "RPBE": 3.04, "optB86b-vdW": 3.17}, {"member": "Os", "note": "Its own record lists a doubt.", "r²SCAN": 4.65, "PBEsol": 4.44, "RPBE": 4.3, "optB86b-vdW": 4.46}, {"member": "Ir", "note": "Its own record lists a doubt.", "r²SCAN": 5.31, "PBEsol": 5.12, "RPBE": 4.9, "optB86b-vdW": 5.11}, {"member": "Pt", "note": "Its own record lists a doubt.", "r²SCAN": 6.12, "PBEsol": 5.92, "RPBE": 5.66, "optB86b-vdW": 5.88}, {"member": "Au", "note": "Its own record lists a doubt.", "r²SCAN": 7.78, "PBEsol": 7.5, "RPBE": 7.25, "optB86b-vdW": 7.44}, {"member": "Bi", "note": "Its own record lists a doubt.", "r²SCAN": 11.11, "PBEsol": 10.62, "RPBE": 10.27, "optB86b-vdW": 10.51}], "agreement": {"margin": 0.05, "PBEsol against r²SCAN": {"on_each_member's_sign": {"agree": 39, "disagree": 0}, "on_each_pair's_order": {"agree": 719, "disagree": 7, "too_close_to_tell": 15}, "mean_difference": -0.0995, "mean_absolute_difference_as_percent_of_the_mean_size": 3.5, "mean_absolute_difference_in_changes_between_members_as_percent_of_their_mean_size": 7.0}, "RPBE against r²SCAN": {"on_each_member's_sign": {"agree": 39, "disagree": 0}, "on_each_pair's_order": {"agree": 724, "disagree": 2, "too_close_to_tell": 15}, "mean_difference": -0.283, "mean_absolute_difference_as_percent_of_the_mean_size": 6.2, "mean_absolute_difference_in_changes_between_members_as_percent_of_their_mean_size": 7.5}, "optB86b-vdW against r²SCAN": {"on_each_member's_sign": {"agree": 39, "disagree": 0}, "on_each_pair's_order": {"agree": 722, "disagree": 1, "too_close_to_tell": 18}, "mean_difference": -0.159, "mean_absolute_difference_as_percent_of_the_mean_size": 3.8, "mean_absolute_difference_in_changes_between_members_as_percent_of_their_mean_size": 6.0}}}, {"quantity": "the migration barrier of the guest and a vacancy as a pair, along the easiest direction, in eV", "methods_and_checks": ["Calculated in the DFT code at 0 K, at r²SCAN's structures, which began from a learned potential's search. The other methods are single points. In compounds, activation energies were on average 51% off the measured ones, and 9 of 10 were too high. That misses our mark for the values."], "members": [{"member": "Li", "note": "Its own record lists a doubt.", "r²SCAN": 4.97, "PBEsol": 5.11, "RPBE": 4.76, "optB86b-vdW": 4.93}, {"member": "Be", "note": "Its own record lists a doubt.", "r²SCAN": 4.79, "PBEsol": 4.89, "RPBE": 4.53, "optB86b-vdW": 4.72}, {"member": "Mg", "note": "Its own record lists a doubt.", "r²SCAN": 5.65, "PBEsol": 5.77, "RPBE": 5.39, "optB86b-vdW": 5.58}, {"member": "Al", "note": "Its own record lists a doubt.", "r²SCAN": 5.63, "PBEsol": 5.79, "RPBE": 5.36, "optB86b-vdW": 5.56}, {"member": "Si", "note": "A host atom's hop limits the path, and atoms can take wrong sites well under its top. Cycles with two host atoms on wrong sites weren't tried, so the barrier is an upper bound. Its own record lists a doubt.", "r²SCAN": 4.85, "PBEsol": 5.0, "RPBE": 4.57, "optB86b-vdW": 4.79}, {"member": "K", "note": "Its own record lists a doubt.", "r²SCAN": 5.17, "PBEsol": 5.24, "RPBE": 5.0, "optB86b-vdW": 5.09}, {"member": "Ca", "note": "Its own record lists a doubt.", "r²SCAN": 5.81, "PBEsol": 5.93, "RPBE": 5.56, "optB86b-vdW": 5.73}, {"member": "Sc", "note": "Its own record lists a doubt.", "r²SCAN": 6.02, "PBEsol": 6.16, "RPBE": 5.75, "optB86b-vdW": 5.93}, {"member": "Ti (the host's own)", "note": "Its own record lists a doubt.", "r²SCAN": 6.08, "PBEsol": 6.2, "RPBE": 5.79, "optB86b-vdW": 5.98}, {"member": "V", "note": "Its own record lists a doubt.", "r²SCAN": 6.0, "PBEsol": 6.38, "RPBE": 5.87, "optB86b-vdW": 6.09}, {"member": "Cr", "note": "Its own record lists a doubt.", "r²SCAN": 5.8, "PBEsol": 5.95, "RPBE": 5.51, "optB86b-vdW": 5.7}, {"member": "Mn", "note": "Its own record lists a doubt.", "r²SCAN": 5.52, "PBEsol": 5.7, "RPBE": 5.28, "optB86b-vdW": 5.48}, {"member": "Fe", "note": "Its own record lists a doubt.", "r²SCAN": 5.25, "PBEsol": 5.35, "RPBE": 4.97, "optB86b-vdW": 5.14}, {"member": "Co", "note": "Its own record lists a doubt.", "r²SCAN": 5.03, "PBEsol": 5.19, "RPBE": 4.82, "optB86b-vdW": 4.99}, {"member": "Ni", "note": "A host atom's hop limits the path, and atoms can take wrong sites well under its top. Cycles with two host atoms on wrong sites weren't tried, so the barrier is an upper bound. Its own record lists a doubt.", "r²SCAN": 4.71, "PBEsol": 4.92, "RPBE": 4.55, "optB86b-vdW": 4.73}, {"member": "Cu", "note": "A host atom's hop limits the path, and atoms can take wrong sites well under its top. Cycles with two host atoms on wrong sites weren't tried, so the barrier is an upper bound. Its own record lists a doubt.", "r²SCAN": 4.7, "PBEsol": 4.87, "RPBE": 4.54, "optB86b-vdW": 4.7}, {"member": "Zn", "note": "A host atom's hop limits the path, and atoms can take wrong sites well under its top. Cycles with two host atoms on wrong sites weren't tried, so the barrier is an upper bound. Its own record lists a doubt.", "r²SCAN": 5.08, "PBEsol": 5.24, "RPBE": 4.87, "optB86b-vdW": 5.04}, {"member": "Ga", "note": "A host atom's hop limits the path, and atoms can take wrong sites well under its top. Cycles with two host atoms on wrong sites weren't tried, so the barrier is an upper bound. Its own record lists a doubt.", "r²SCAN": 5.17, "PBEsol": 5.33, "RPBE": 4.95, "optB86b-vdW": 5.11}, {"member": "Ge", "note": "Its own record lists a doubt.", "r²SCAN": 4.91, "PBEsol": 4.91, "RPBE": 4.54, "optB86b-vdW": 4.74}, {"member": "Y", "note": "Its own record lists a doubt.", "r²SCAN": 5.82, "PBEsol": 5.97, "RPBE": 5.57, "optB86b-vdW": 5.75}, {"member": "Zr", "note": "Its own record lists a doubt.", "r²SCAN": 6.37, "PBEsol": 6.46, "RPBE": 6.14, "optB86b-vdW": 6.25}, {"member": "Nb", "note": "Its own record lists a doubt.", "r²SCAN": 7.35, "PBEsol": 7.49, "RPBE": 7.06, "optB86b-vdW": 7.2}, {"member": "Mo", "note": "Its own record lists a doubt.", "r²SCAN": 7.29, "PBEsol": 7.54, "RPBE": 7.01, "optB86b-vdW": 7.19}, {"member": "Ru", "note": "Its own record lists a doubt.", "r²SCAN": 5.72, "PBEsol": 5.89, "RPBE": 5.48, "optB86b-vdW": 5.68}, {"member": "Rh", "note": "Its own record lists a doubt.", "r²SCAN": 5.41, "PBEsol": 5.61, "RPBE": 5.2, "optB86b-vdW": 5.4}, {"member": "Ag", "note": "Its own record lists a doubt.", "r²SCAN": 5.19, "PBEsol": 5.34, "RPBE": 4.98, "optB86b-vdW": 5.15}, {"member": "Cd", "note": "Its own record lists a doubt.", "r²SCAN": 5.44, "PBEsol": 5.56, "RPBE": 5.2, "optB86b-vdW": 5.36}, {"member": "In", "note": "Its own record lists a doubt.", "r²SCAN": 5.69, "PBEsol": 5.79, "RPBE": 5.42, "optB86b-vdW": 5.59}, {"member": "Sn", "note": "A host atom's hop limits the path, and atoms can take wrong sites well under its top. Cycles with two host atoms on wrong sites weren't tried, so the barrier is an upper bound. Its own record lists a doubt.", "r²SCAN": 5.77, "PBEsol": 5.9, "RPBE": 5.48, "optB86b-vdW": 5.65}, {"member": "Sb", "note": "A host atom's hop limits the path, and atoms can take wrong sites well under its top. Cycles with two host atoms on wrong sites weren't tried, so the barrier is an upper bound. Its own record lists a doubt.", "r²SCAN": 5.32, "PBEsol": 5.53, "RPBE": 5.1, "optB86b-vdW": 5.28}, {"member": "La", "note": "Its own record lists a doubt.", "r²SCAN": 5.81, "PBEsol": 5.95, "RPBE": 5.52, "optB86b-vdW": 5.71}, {"member": "Hf", "note": "Its own record lists a doubt.", "r²SCAN": 6.65, "PBEsol": 6.72, "RPBE": 6.34, "optB86b-vdW": 6.49}, {"member": "Ta", "note": "Its own record lists a doubt.", "r²SCAN": 7.69, "PBEsol": 7.78, "RPBE": 7.35, "optB86b-vdW": 7.49}, {"member": "W", "note": "Its own record lists a doubt.", "r²SCAN": 7.75, "PBEsol": 7.96, "RPBE": 7.44, "optB86b-vdW": 7.6}, {"member": "Re", "note": "Its own record lists a doubt.", "r²SCAN": 7.0, "PBEsol": 7.31, "RPBE": 6.74, "optB86b-vdW": 6.92}, {"member": "Os", "note": "Its own record lists a doubt.", "r²SCAN": 5.88, "PBEsol": 6.19, "RPBE": 5.64, "optB86b-vdW": 5.83}, {"member": "Ir", "note": "Its own record lists a doubt.", "r²SCAN": 5.55, "PBEsol": 5.75, "RPBE": 5.33, "optB86b-vdW": 5.54}, {"member": "Pt", "note": "Its own record lists a doubt.", "r²SCAN": 5.26, "PBEsol": 5.47, "RPBE": 5.06, "optB86b-vdW": 5.26}, {"member": "Au", "note": "A host atom's hop limits the path, and atoms can take wrong sites well under its top. Cycles with two host atoms on wrong sites weren't tried, so the barrier is an upper bound. Its own record lists a doubt.", "r²SCAN": 5.22, "PBEsol": 5.35, "RPBE": 5.0, "optB86b-vdW": 5.17}, {"member": "Bi", "note": "A host atom's hop limits the path, and atoms can take wrong sites well under its top. Cycles with two host atoms on wrong sites weren't tried, so the barrier is an upper bound. Its own record lists a doubt.", "r²SCAN": 5.58, "PBEsol": 5.74, "RPBE": 5.39, "optB86b-vdW": 5.55}], "agreement": {"margin": 0.05, "PBEsol against r²SCAN": {"on_each_member's_sign": {"agree": 40, "disagree": 0}, "on_each_pair's_order": {"agree": 726, "disagree": 2, "too_close_to_tell": 52}, "mean_difference": 0.158, "mean_absolute_difference_as_percent_of_the_mean_size": 2.8, "mean_absolute_difference_in_changes_between_members_as_percent_of_their_mean_size": 8.6}, "RPBE against r²SCAN": {"on_each_member's_sign": {"agree": 40, "disagree": 0}, "on_each_pair's_order": {"agree": 729, "disagree": 1, "too_close_to_tell": 50}, "mean_difference": -0.246, "mean_absolute_difference_as_percent_of_the_mean_size": 4.3, "mean_absolute_difference_in_changes_between_members_as_percent_of_their_mean_size": 6.6}, "optB86b-vdW against r²SCAN": {"on_each_member's_sign": {"agree": 40, "disagree": 0}, "on_each_pair's_order": {"agree": 727, "disagree": 1, "too_close_to_tell": 52}, "mean_difference": -0.0702, "mean_absolute_difference_as_percent_of_the_mean_size": 1.3, "mean_absolute_difference_in_changes_between_members_as_percent_of_their_mean_size": 7.2}}}, {"quantity": "the activation energy at a fixed concentration of vacancies, in eV", "methods_and_checks": ["Calculated in the DFT code at 0 K, at r²SCAN's structures, which began from a learned potential's search. The other methods are single points. In compounds, activation energies were on average 51% off the measured ones, and 9 of 10 were too high. That misses our mark for the values."], "members": [{"member": "Li", "note": "Its own record lists a doubt.", "r²SCAN": 5.43, "PBEsol": 5.52, "RPBE": 5.14, "optB86b-vdW": 5.33}, {"member": "Be", "note": "Its own record lists a doubt.", "r²SCAN": 4.79, "PBEsol": 4.94, "RPBE": 4.53, "optB86b-vdW": 4.73}, {"member": "Mg", "note": "Its own record lists a doubt.", "r²SCAN": 5.92, "PBEsol": 5.99, "RPBE": 5.6, "optB86b-vdW": 5.79}, {"member": "Al", "note": "Its own record lists a doubt.", "r²SCAN": 5.57, "PBEsol": 5.71, "RPBE": 5.29, "optB86b-vdW": 5.48}, {"member": "Si", "note": "A host atom's hop limits the path, and atoms can take wrong sites well under its top. Cycles with two host atoms on wrong sites weren't tried, so the barrier is an upper bound. Its own record lists a doubt.", "r²SCAN": 4.1, "PBEsol": 4.43, "RPBE": 3.89, "optB86b-vdW": 4.1}, {"member": "K", "note": "Its own record lists a doubt.", "r²SCAN": 5.37, "PBEsol": 5.42, "RPBE": 5.15, "optB86b-vdW": 5.27}, {"member": "Ca", "note": "Its own record lists a doubt.", "r²SCAN": 6.12, "PBEsol": 6.2, "RPBE": 5.81, "optB86b-vdW": 5.99}, {"member": "Sc", "note": "Its own record lists a doubt.", "r²SCAN": 6.16, "PBEsol": 6.29, "RPBE": 5.86, "optB86b-vdW": 6.05}, {"member": "V", "note": "Its own record lists a doubt.", "r²SCAN": 5.74, "PBEsol": 6.12, "RPBE": 5.64, "optB86b-vdW": 5.85}, {"member": "Cr", "note": "Its own record lists a doubt.", "r²SCAN": 5.43, "PBEsol": 5.45, "RPBE": 5.07, "optB86b-vdW": 5.22}, {"member": "Mn", "note": "Its own record lists a doubt.", "r²SCAN": 5.48, "PBEsol": 5.34, "RPBE": 5.05, "optB86b-vdW": 5.17}, {"member": "Fe", "note": "Its own record lists a doubt.", "r²SCAN": 5.22, "PBEsol": 5.22, "RPBE": 4.89, "optB86b-vdW": 5.03}, {"member": "Co", "note": "Its own record lists a doubt.", "r²SCAN": 4.91, "PBEsol": 4.98, "RPBE": 4.65, "optB86b-vdW": 4.79}, {"member": "Ni", "note": "A host atom's hop limits the path, and atoms can take wrong sites well under its top. Cycles with two host atoms on wrong sites weren't tried, so the barrier is an upper bound. Its own record lists a doubt.", "r²SCAN": 4.67, "PBEsol": 4.82, "RPBE": 4.46, "optB86b-vdW": 4.62}, {"member": "Cu", "note": "A host atom's hop limits the path, and atoms can take wrong sites well under its top. Cycles with two host atoms on wrong sites weren't tried, so the barrier is an upper bound. Its own record lists a doubt.", "r²SCAN": 4.85, "PBEsol": 4.99, "RPBE": 4.64, "optB86b-vdW": 4.81}, {"member": "Zn", "note": "A host atom's hop limits the path, and atoms can take wrong sites well under its top. Cycles with two host atoms on wrong sites weren't tried, so the barrier is an upper bound. Its own record lists a doubt.", "r²SCAN": 5.17, "PBEsol": 5.28, "RPBE": 4.93, "optB86b-vdW": 5.09}, {"member": "Ga", "note": "A host atom's hop limits the path, and atoms can take wrong sites well under its top. Cycles with two host atoms on wrong sites weren't tried, so the barrier is an upper bound. Its own record lists a doubt.", "r²SCAN": 4.97, "PBEsol": 5.15, "RPBE": 4.75, "optB86b-vdW": 4.91}, {"member": "Ge", "note": "Its own record lists a doubt.", "r²SCAN": 3.99, "PBEsol": 4.3, "RPBE": 3.94, "optB86b-vdW": 4.08}, {"member": "Y", "note": "Its own record lists a doubt.", "r²SCAN": 5.95, "PBEsol": 6.09, "RPBE": 5.67, "optB86b-vdW": 5.86}, {"member": "Zr", "note": "Its own record lists a doubt.", "r²SCAN": 6.34, "PBEsol": 6.45, "RPBE": 6.12, "optB86b-vdW": 6.23}, {"member": "Nb", "note": "Its own record lists a doubt.", "r²SCAN": 7.07, "PBEsol": 7.22, "RPBE": 6.81, "optB86b-vdW": 6.94}, {"member": "Mo", "note": "Its own record lists a doubt.", "r²SCAN": 6.75, "PBEsol": 7.01, "RPBE": 6.51, "optB86b-vdW": 6.68}, {"member": "Ru", "note": "Its own record lists a doubt.", "r²SCAN": 4.97, "PBEsol": 5.11, "RPBE": 4.75, "optB86b-vdW": 4.93}, {"member": "Rh", "note": "Its own record lists a doubt.", "r²SCAN": 4.8, "PBEsol": 4.94, "RPBE": 4.59, "optB86b-vdW": 4.77}, {"member": "Ag", "note": "Its own record lists a doubt.", "r²SCAN": 5.07, "PBEsol": 5.18, "RPBE": 4.83, "optB86b-vdW": 5.01}, {"member": "Cd", "note": "Its own record lists a doubt.", "r²SCAN": 5.38, "PBEsol": 5.46, "RPBE": 5.11, "optB86b-vdW": 5.28}, {"member": "In", "note": "Its own record lists a doubt.", "r²SCAN": 5.47, "PBEsol": 5.56, "RPBE": 5.19, "optB86b-vdW": 5.35}, {"member": "Sn", "note": "A host atom's hop limits the path, and atoms can take wrong sites well under its top. Cycles with two host atoms on wrong sites weren't tried, so the barrier is an upper bound. Its own record lists a doubt.", "r²SCAN": 5.19, "PBEsol": 5.34, "RPBE": 4.92, "optB86b-vdW": 5.09}, {"member": "Sb", "note": "A host atom's hop limits the path, and atoms can take wrong sites well under its top. Cycles with two host atoms on wrong sites weren't tried, so the barrier is an upper bound. Its own record lists a doubt.", "r²SCAN": 4.38, "PBEsol": 4.63, "RPBE": 4.28, "optB86b-vdW": 4.42}, {"member": "La", "note": "Its own record lists a doubt.", "r²SCAN": 5.43, "PBEsol": 5.59, "RPBE": 5.21, "optB86b-vdW": 5.37}, {"member": "Hf", "note": "Its own record lists a doubt.", "r²SCAN": 6.61, "PBEsol": 6.68, "RPBE": 6.3, "optB86b-vdW": 6.45}, {"member": "Ta", "note": "Its own record lists a doubt.", "r²SCAN": 7.38, "PBEsol": 7.49, "RPBE": 7.07, "optB86b-vdW": 7.2}, {"member": "W", "note": "Its own record lists a doubt.", "r²SCAN": 7.18, "PBEsol": 7.4, "RPBE": 6.9, "optB86b-vdW": 7.04}, {"member": "Re", "note": "Its own record lists a doubt.", "r²SCAN": 6.2, "PBEsol": 6.5, "RPBE": 5.97, "optB86b-vdW": 6.14}, {"member": "Os", "note": "Its own record lists a doubt.", "r²SCAN": 4.97, "PBEsol": 5.25, "RPBE": 4.76, "optB86b-vdW": 4.93}, {"member": "Ir", "note": "Its own record lists a doubt.", "r²SCAN": 4.68, "PBEsol": 4.85, "RPBE": 4.48, "optB86b-vdW": 4.67}, {"member": "Pt", "note": "Its own record lists a doubt.", "r²SCAN": 4.59, "PBEsol": 4.76, "RPBE": 4.39, "optB86b-vdW": 4.59}, {"member": "Au", "note": "A host atom's hop limits the path, and atoms can take wrong sites well under its top. Cycles with two host atoms on wrong sites weren't tried, so the barrier is an upper bound. Its own record lists a doubt.", "r²SCAN": 4.7, "PBEsol": 4.87, "RPBE": 4.51, "optB86b-vdW": 4.7}, {"member": "Bi", "note": "A host atom's hop limits the path, and atoms can take wrong sites well under its top. Cycles with two host atoms on wrong sites weren't tried, so the barrier is an upper bound. Its own record lists a doubt.", "r²SCAN": 4.74, "PBEsol": 4.92, "RPBE": 4.66, "optB86b-vdW": 4.77}], "agreement": {"margin": 0.05, "PBEsol against r²SCAN": {"on_each_member's_sign": {"agree": 39, "disagree": 0}, "on_each_pair's_order": {"agree": 694, "disagree": 4, "too_close_to_tell": 43}, "mean_difference": 0.146, "mean_absolute_difference_as_percent_of_the_mean_size": 2.8, "mean_absolute_difference_in_changes_between_members_as_percent_of_their_mean_size": 11.3}, "RPBE against r²SCAN": {"on_each_member's_sign": {"agree": 39, "disagree": 0}, "on_each_pair's_order": {"agree": 697, "disagree": 4, "too_close_to_tell": 40}, "mean_difference": -0.242, "mean_absolute_difference_as_percent_of_the_mean_size": 4.4, "mean_absolute_difference_in_changes_between_members_as_percent_of_their_mean_size": 8.6}, "optB86b-vdW against r²SCAN": {"on_each_member's_sign": {"agree": 39, "disagree": 0}, "on_each_pair's_order": {"agree": 697, "disagree": 3, "too_close_to_tell": 41}, "mean_difference": -0.0772, "mean_absolute_difference_as_percent_of_the_mean_size": 1.7, "mean_absolute_difference_in_changes_between_members_as_percent_of_their_mean_size": 9.5}}}, {"quantity": "the binding energy of the lowest pair of the guest and a vacancy, positive where they attract, in eV", "methods_and_checks": ["Calculated in the DFT code at 0 K, at r²SCAN's structures, which began from a learned potential's search. The other methods are single points. In compounds, activation energies were on average 51% off the measured ones, and 9 of 10 were too high. That misses our mark for the values."], "members": [{"member": "Li", "note": "Its own record lists a doubt.", "r²SCAN": -0.46, "PBEsol": -0.41, "RPBE": -0.38, "optB86b-vdW": -0.39}, {"member": "Be", "note": "Its own record lists a doubt.", "r²SCAN": 0.01, "PBEsol": -0.06, "RPBE": 0.0, "optB86b-vdW": -0.01}, {"member": "Mg", "note": "Its own record lists a doubt.", "r²SCAN": -0.27, "PBEsol": -0.22, "RPBE": -0.22, "optB86b-vdW": -0.21}, {"member": "Al", "note": "Its own record lists a doubt.", "r²SCAN": 0.06, "PBEsol": 0.08, "RPBE": 0.07, "optB86b-vdW": 0.08}, {"member": "Si", "note": "A host atom's hop limits the path, and atoms can take wrong sites well under its top. Cycles with two host atoms on wrong sites weren't tried, so the barrier is an upper bound. Its own record lists a doubt.", "r²SCAN": 0.75, "PBEsol": 0.57, "RPBE": 0.68, "optB86b-vdW": 0.69}, {"member": "K", "note": "Its own record lists a doubt.", "r²SCAN": -0.2, "PBEsol": -0.18, "RPBE": -0.14, "optB86b-vdW": -0.18}, {"member": "Ca", "note": "Its own record lists a doubt.", "r²SCAN": -0.3, "PBEsol": -0.27, "RPBE": -0.25, "optB86b-vdW": -0.26}, {"member": "Sc", "note": "Its own record lists a doubt.", "r²SCAN": -0.14, "PBEsol": -0.13, "RPBE": -0.11, "optB86b-vdW": -0.12}, {"member": "V", "note": "Its own record lists a doubt.", "r²SCAN": 0.25, "PBEsol": 0.26, "RPBE": 0.24, "optB86b-vdW": 0.25}, {"member": "Cr", "note": "Its own record lists a doubt.", "r²SCAN": 0.36, "PBEsol": 0.5, "RPBE": 0.43, "optB86b-vdW": 0.48}, {"member": "Mn", "note": "Its own record lists a doubt.", "r²SCAN": 0.04, "PBEsol": 0.36, "RPBE": 0.22, "optB86b-vdW": 0.3}, {"member": "Fe", "note": "Its own record lists a doubt.", "r²SCAN": 0.04, "PBEsol": 0.12, "RPBE": 0.08, "optB86b-vdW": 0.11}, {"member": "Co", "note": "Its own record lists a doubt.", "r²SCAN": 0.13, "PBEsol": 0.21, "RPBE": 0.18, "optB86b-vdW": 0.19}, {"member": "Ni", "note": "A host atom's hop limits the path, and atoms can take wrong sites well under its top. Cycles with two host atoms on wrong sites weren't tried, so the barrier is an upper bound. Its own record lists a doubt.", "r²SCAN": 0.04, "PBEsol": 0.11, "RPBE": 0.09, "optB86b-vdW": 0.1}, {"member": "Cu", "note": "A host atom's hop limits the path, and atoms can take wrong sites well under its top. Cycles with two host atoms on wrong sites weren't tried, so the barrier is an upper bound. Its own record lists a doubt.", "r²SCAN": -0.15, "PBEsol": -0.12, "RPBE": -0.11, "optB86b-vdW": -0.12}, {"member": "Zn", "note": "A host atom's hop limits the path, and atoms can take wrong sites well under its top. Cycles with two host atoms on wrong sites weren't tried, so the barrier is an upper bound. Its own record lists a doubt.", "r²SCAN": -0.09, "PBEsol": -0.05, "RPBE": -0.06, "optB86b-vdW": -0.05}, {"member": "Ga", "note": "A host atom's hop limits the path, and atoms can take wrong sites well under its top. Cycles with two host atoms on wrong sites weren't tried, so the barrier is an upper bound. Its own record lists a doubt.", "r²SCAN": 0.19, "PBEsol": 0.18, "RPBE": 0.19, "optB86b-vdW": 0.2}, {"member": "Ge", "note": "Its own record lists a doubt.", "r²SCAN": 0.92, "PBEsol": 0.61, "RPBE": 0.6, "optB86b-vdW": 0.66}, {"member": "Y", "note": "Its own record lists a doubt.", "r²SCAN": -0.13, "PBEsol": -0.11, "RPBE": -0.1, "optB86b-vdW": -0.11}, {"member": "Zr", "note": "Its own record lists a doubt.", "r²SCAN": 0.03, "PBEsol": 0.02, "RPBE": 0.02, "optB86b-vdW": 0.02}, {"member": "Nb", "note": "Its own record lists a doubt.", "r²SCAN": 0.28, "PBEsol": 0.26, "RPBE": 0.25, "optB86b-vdW": 0.26}, {"member": "Mo", "note": "Its own record lists a doubt.", "r²SCAN": 0.53, "PBEsol": 0.53, "RPBE": 0.5, "optB86b-vdW": 0.51}, {"member": "Ru", "note": "Its own record lists a doubt.", "r²SCAN": 0.75, "PBEsol": 0.78, "RPBE": 0.72, "optB86b-vdW": 0.75}, {"member": "Rh", "note": "Its own record lists a doubt.", "r²SCAN": 0.61, "PBEsol": 0.67, "RPBE": 0.61, "optB86b-vdW": 0.63}, {"member": "Ag", "note": "Its own record lists a doubt.", "r²SCAN": 0.12, "PBEsol": 0.16, "RPBE": 0.15, "optB86b-vdW": 0.15}, {"member": "Cd", "note": "Its own record lists a doubt.", "r²SCAN": 0.06, "PBEsol": 0.1, "RPBE": 0.09, "optB86b-vdW": 0.09}, {"member": "In", "note": "Its own record lists a doubt.", "r²SCAN": 0.22, "PBEsol": 0.23, "RPBE": 0.24, "optB86b-vdW": 0.23}, {"member": "Sn", "note": "A host atom's hop limits the path, and atoms can take wrong sites well under its top. Cycles with two host atoms on wrong sites weren't tried, so the barrier is an upper bound. Its own record lists a doubt.", "r²SCAN": 0.57, "PBEsol": 0.56, "RPBE": 0.56, "optB86b-vdW": 0.56}, {"member": "Sb", "note": "A host atom's hop limits the path, and atoms can take wrong sites well under its top. Cycles with two host atoms on wrong sites weren't tried, so the barrier is an upper bound. Its own record lists a doubt.", "r²SCAN": 0.94, "PBEsol": 0.9, "RPBE": 0.82, "optB86b-vdW": 0.85}, {"member": "La", "note": "Its own record lists a doubt.", "r²SCAN": 0.37, "PBEsol": 0.36, "RPBE": 0.31, "optB86b-vdW": 0.34}, {"member": "Hf", "note": "Its own record lists a doubt.", "r²SCAN": 0.04, "PBEsol": 0.04, "RPBE": 0.04, "optB86b-vdW": 0.04}, {"member": "Ta", "note": "Its own record lists a doubt.", "r²SCAN": 0.3, "PBEsol": 0.29, "RPBE": 0.28, "optB86b-vdW": 0.28}, {"member": "W", "note": "Its own record lists a doubt.", "r²SCAN": 0.58, "PBEsol": 0.57, "RPBE": 0.55, "optB86b-vdW": 0.55}, {"member": "Re", "note": "Its own record lists a doubt.", "r²SCAN": 0.81, "PBEsol": 0.81, "RPBE": 0.77, "optB86b-vdW": 0.79}, {"member": "Os", "note": "Its own record lists a doubt.", "r²SCAN": 0.92, "PBEsol": 0.93, "RPBE": 0.88, "optB86b-vdW": 0.9}, {"member": "Ir", "note": "Its own record lists a doubt.", "r²SCAN": 0.87, "PBEsol": 0.9, "RPBE": 0.85, "optB86b-vdW": 0.87}, {"member": "Pt", "note": "Its own record lists a doubt.", "r²SCAN": 0.67, "PBEsol": 0.71, "RPBE": 0.66, "optB86b-vdW": 0.68}, {"member": "Au", "note": "A host atom's hop limits the path, and atoms can take wrong sites well under its top. Cycles with two host atoms on wrong sites weren't tried, so the barrier is an upper bound. Its own record lists a doubt.", "r²SCAN": 0.52, "PBEsol": 0.48, "RPBE": 0.49, "optB86b-vdW": 0.47}, {"member": "Bi", "note": "A host atom's hop limits the path, and atoms can take wrong sites well under its top. Cycles with two host atoms on wrong sites weren't tried, so the barrier is an upper bound. Its own record lists a doubt.", "r²SCAN": 0.84, "PBEsol": 0.83, "RPBE": 0.74, "optB86b-vdW": 0.78}], "agreement": {"margin": 0.05, "PBEsol against r²SCAN": {"on_each_member's_sign": {"agree": 32, "disagree": 0, "too_close_to_tell": 7}, "on_each_pair's_order": {"agree": 645, "disagree": 14, "too_close_to_tell": 82}, "mean_difference": 0.0128, "mean_absolute_difference_as_percent_of_the_mean_size": 13.5, "mean_absolute_difference_in_changes_between_members_as_percent_of_their_mean_size": 17.4}, "RPBE against r²SCAN": {"on_each_member's_sign": {"agree": 33, "disagree": 0, "too_close_to_tell": 6}, "on_each_pair's_order": {"agree": 655, "disagree": 6, "too_close_to_tell": 80}, "mean_difference": -0.00359, "mean_absolute_difference_as_percent_of_the_mean_size": 12.6, "mean_absolute_difference_in_changes_between_members_as_percent_of_their_mean_size": 15.9}, "optB86b-vdW against r²SCAN": {"on_each_member's_sign": {"agree": 32, "disagree": 0, "too_close_to_tell": 7}, "on_each_pair's_order": {"agree": 653, "disagree": 7, "too_close_to_tell": 81}, "mean_difference": 0.00718, "mean_absolute_difference_as_percent_of_the_mean_size": 11.8, "mean_absolute_difference_in_changes_between_members_as_percent_of_their_mean_size": 15.2}}}]}